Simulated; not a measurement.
{"formula": "SmAu2Si2", "space_group": "I4/mmm", "property": "phonon-limited electrical resistivity", "method": {"name": "Harmonic phonons and their coupling to the electrons by linear response in r²SCAN, without spin–orbit coupling, and then the Boltzmann equation, whose result our own script scales to the converged plasma energy", "program": "our DFT code", "known_error": "In our tests it gave 0.35 to 1.6 times the measured resistivities of 37 compounds, and typically 0.85 times, but no crystal in those tests has 4f moments."}, "notes": ["The mesh of phonons stands for a supercell 12 Å wide. The electrons' smearing of 0.4 eV, with which the phonons were calculated, can hide a weak charge-density wave. For the sums over the Fermi surface, the phonons and their coupling were interpolated onto a much denser mesh.", "The resistivity that is given without an axis is the inverse of the conductivity's mean over directions, the mean free path is a mean too, and the plasma energy a root mean square.", "The 4f moments of Sm, which would scatter the carriers too, are left out. Spin–orbit coupling is left out, which may matter with Au.", "In our tests on 20 superconductors, λ in r²SCAN was typically 1.5 times the value inferred from experiment.", "The remaining notes are on the crystal's structure and ground state.", "Sm is calculated as trivalent, with its 4f electrons held in the core, so their moment and levels are left out. Its PAW file is pslibrary's, regenerated with an added f projector that was set by agreement with VASP.", "The ground state's values with spin–orbit coupling are our DFT code's without it, plus the changes that VASP finds in r²SCAN, since our DFT code can't add it with our PAW files that hold 4f electrons in the core."], "caution": "Some of these results are doubtful; see the notes after them.", "values": {"resistivity_300K_microohm_cm": 16, "resistivity_by_axis_300K_microohm_cm": {"a": 17, "c": 15}, "resistivity_rise_300K_percent_per_K": 0.36, "resistivity_77K_microohm_cm": 2.9, "resistivity_of_8nm_wire_along_best_of_three_axes_300K_microohm_cm": 32, "current_weighted_mean_free_path_300K_nm": 11, "drude_lifetime_300K_fs": 11, "electronic_thermal_conductivity_by_wiedemann_franz_300K_W_per_m_K": 46, "plasma_energy_eV": 5.2, "plasma_energy_by_axis_eV": {"a": 5.1, "c": 5.2}, "root_mean_square_fermi_speed_1e6_m_per_s": 0.9, "states_of_both_spins_at_fermi_level_per_eV_per_atom": 0.24, "electron_phonon_coupling_lambda": 0.36, "transport_electron_phonon_coupling": 0.37, "phonon_energy_below_which_half_of_the_transport_coupling_lies_meV": 10, "phonon_energy_below_which_half_of_the_resistivity_at_77K_lies_meV": 8.7}, "structure": {"cell": {"a": 4.28, "c": 10.207}, "sites": [["Sm", "2a", 0, 0, 0], ["Au", "4d", 0, 0.5, 0.25], ["Si", "4e", 0, 0, 0.3866]], "relaxed_in": "r²SCAN", "starting_structure": "a calculated one from the Materials Project"}, "ground_state": {"method": "r²SCAN", "program": "our DFT code", "energy_above_hull_meV_per_atom": 0, "magnetic_order_without_4f_moments": "none"}, "notes_on_the_results": {"notes": ["In μΩ cm, the resistivity is 1207 times the transport coupling, λ_tr, over the square of the plasma energy in eV, times 0.96 for how fully 300 K excites the phonons, and times 0.99 for the rest: the current favours the states that scatter least, and the bands change within kT of the Fermi level. The rise with temperature and the value at 77 K are by Ziman's formula, which at 77 K lay 10 to 80% above the full Boltzmann equation in our tests.", "The wire is a square one along c, the best of three directions at right angles, whose walls scatter every electron diffusely. Wires in other directions may differ: in our two tests on cubic metals, they gave up to 7% more in NiAl, and about twice as much in ReO₃.", "The mean free path isn't scaled to the converged plasma energy, and its convergence with the mesh for the Fermi surface wasn't checked. With an eighth of the points on the mesh for the Fermi surface, the resistivity comes out within 1%, and the wire's differs by 1%. The full mesh's density of states is within 3% of the converged one. The phonons' own mesh wasn't refined. At q = (0.5, 0, 0.5) in the reciprocal axes of the cell that is given, where a distortion would double the primitive cell, the phonons are merely interpolated, so an instability there could be missed."]}, "run_times": {"this_property": ["Our DFT code, r²SCAN single point, 2 runs (5 atoms): 6 s (128 k-points) and 9 s (972 k-points) on 4 vCPUs.", "Our DFT code, r²SCAN relaxation (5 atoms, 400 k-points, 3 steps): 11 s on 4 vCPUs (AMD EPYC).", "Our DFT code, r²SCAN DFPT electron–phonon coupling with its ground state, Boltzmann resistivity and Eliashberg equations (5 atoms, 432 k-points, 16-point q-mesh, 8,192-point fine k- and q-mesh): 42 min on 16 vCPUs (AMD EPYC).", "Together these used 11 vCPU-hours."]}}